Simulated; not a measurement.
{"material": "amorphous Cu₆₄P₂₃Ti₁₃", "nominal_atomic_percent": {"Cu": 64.0, "P": 23.0, "Ti": 13.0}, "how_its_cells_were_made": "The learned potential PET-MAD-S 1.6 cooled 6 melts of about 100 atoms (starting temperature 1600 to 2000 K) at 17 to 22 K/ps, with its pressure corrected to DFT's, to 45% of their starting temperature, and then to 300 K in a few ps. VASP, in r²SCAN at one k-point, without spin, then relaxed each glass's atoms and volume at 0 K. So fast a quench leaves more disorder than a real glass has, and the composition may really crystallise or unmix.", "caution": "Some of these results are doubtful; see the notes after them.", "cell": "Number 3 of 6. One cell's values scatter about the glass's.", "atoms_in_the_cell": {"Cu": 63, "P": 23, "Ti": 13}, "structure": {"method": "A learned potential's quench, relaxed in r²SCAN by VASP.", "cubic_cell_side_angstrom": 10.868, "positions_angstrom": {"Cu": [[1.0, 4.2, 9.04], [5.78, 6.96, 0.02], [4.28, 5.5, 4.77], [2.33, 6.89, 1.08], [9.51, 4.65, 5.35], [10.06, 7.13, 5.12], [7.36, 1.75, 8.95], [5.94, 6.74, 6.51], [0.3, 1.31, 8.77], [0.25, 5.68, 7.01], [3.15, 7.41, 3.45], [0.33, 8.26, 7.03], [1.8, 3.39, 3.75], [10.73, 2.17, 2.28], [7.81, 2.72, 6.69], [1.97, 3.53, 1.24], [6.03, 9.2, 5.92], [2.64, 4.78, 6.51], [9.34, 8.61, 1.91], [4.8, 8.35, 1.86], [4.98, 8.96, 8.18], [8.14, 8.46, 4.03], [2.69, 10.53, 0.06], [0.43, 0.51, 0.35], [5.15, 4.4, 6.92], [2.33, 2.11, 9.88], [2.97, 8.2, 9.82], [2.25, 1.15, 2.05], [7.01, 9.09, 0.69], [1.65, 6.79, 5.3], [9.36, 3.07, 9.01], [3.47, 3.99, 8.68], [6.18, 3.83, 4.72], [7.22, 7.11, 2.11], [4.61, 6.37, 8.64], [4.09, 4.76, 0.39], [4.25, 9.69, 4.08], [9.38, 6.37, 2.97], [8.37, 2.56, 4.28], [2.43, 6.87, 7.68], [0.81, 8.94, 0.65], [2.65, 9.22, 7.4], [7.48, 6.12, 4.55], [0.68, 7.98, 3.15], [10.45, 9.61, 4.83], [10.3, 1.97, 6.09], [1.25, 0.95, 4.43], [3.79, 2.98, 5.32], [0.16, 10.41, 2.51], [7.46, 4.49, 2.61], [5.23, 5.81, 2.4], [1.94, 2.36, 7.17], [3.24, 0.32, 6.0], [0.84, 10.79, 6.72], [1.96, 9.24, 4.94], [5.64, 7.61, 4.08], [3.88, 7.82, 5.87], [0.78, 5.46, 2.68], [9.04, 1.75, 0.24], [2.55, 9.53, 2.33], [0.98, 9.75, 9.17], [9.27, 10.02, 10.85], [4.44, 1.98, 7.42]], "P": [[9.74, 5.27, 8.96], [3.03, 5.19, 2.69], [0.24, 2.72, 10.79], [8.8, 8.85, 6.21], [6.63, 2.28, 2.81], [5.57, 3.14, 9.03], [6.68, 7.42, 8.72], [0.79, 3.74, 5.76], [9.88, 0.81, 4.02], [7.27, 5.22, 0.48], [7.21, 0.4, 0.01], [9.83, 8.73, 8.98], [3.5, 1.08, 3.88], [3.94, 2.18, 0.58], [2.62, 0.42, 8.36], [5.96, 0.22, 7.23], [2.65, 5.79, 9.8], [9.15, 0.99, 7.82], [4.67, 9.4, 10.78], [9.74, 4.11, 3.09], [6.51, 10.0, 3.76], [10.67, 6.87, 1.04], [7.43, 4.91, 6.44]], "Ti": [[8.61, 7.14, 10.46], [5.71, 1.17, 4.87], [7.68, 9.76, 8.47], [4.39, 3.16, 2.71], [8.16, 0.18, 5.7], [8.71, 6.85, 7.44], [6.47, 2.92, 0.42], [5.16, 0.33, 1.8], [9.69, 4.54, 0.64], [7.21, 4.87, 8.89], [4.99, 0.71, 9.67], [8.12, 0.31, 2.4], [0.52, 6.95, 9.58]]}}, "density": {"method": "The volume that VASP's r²SCAN gave after the learned potential's quench.", "known_error": "Against 31 measured amorphous metals it was 3% high on average, and its root-mean-square error in a change was 9%.", "g_per_cm3": 6.9}, "resistivity": {"method": "Calculated by the Kubo–Greenwood formula, in r²SCAN without spin, by our plane-wave PAW DFT code, at 500 eV on a shifted 3×3×3 mesh. The formula's delta function is broadened to a half-width of 0.1 eV at 1/e of its height. The conductivity is averaged over the axes. The structure is VASP's relaxed one, with no thermal motion, so the temperature enters only by the Fermi function. Spin–orbit coupling, localisation beyond the cell, and a real sample's impurities, voids and surfaces are left out.", "known_error": "It narrowly missed our bar on 93 measured amorphous metals with under 40% of Mn, Fe and Co. It was about 10% low on average, and the root-mean-square error of the logarithm was 26% (32% among films), against 53% for one constant. By a split made afterwards, the 71 that are based on transition metals give 21% against 28%, with 83% of clearly different pairs in the right order, where our bar is 85%. All ten that measure over 300 µΩ cm came out at 0.4 to 0.7 of that. Only one of the 93 held nitrogen, and none was a boride or phosphide of an early transition metal.", "cautions": ["Some of these results are doubtful; see the notes after them."], "at_300_k_microohm_cm": 211.0, "at_other_broadenings_microohm_cm": {"0.05 eV": 257.0, "0.2 eV": 202.0, "0.4 eV": 196.0}, "notes_on_the_results": {"cautions": ["In this cell, the program found no broadening at which the conductivity is level at 300 K.", "Halving or doubling the broadening changes it by over a fifth, so it isn't converged.", "The ten checked alloys that were calculated at over 200 µΩ cm came out at 0.5 to 1.4 of their measured values, and mostly too low."]}}, "density_of_states": {"method": "Our sums over the same levels, in r²SCAN without spin, by our plane-wave PAW DFT code, each broadened by exp(−x²/s²) with s = 0.15 eV, and counting both spins.", "known_error": "It wasn't checked against measurements. A measured Sommerfeld coefficient is larger than the bare one, by the electrons' coupling to vibrations and spins.", "at_the_fermi_level_per_ev_and_atom": 0.36}, "notes_on_the_results": {"caution": ["Some or all of this alloy's cells have partly unmixed, into domains about as wide as a cell. So the values can depend on the cell's size, and needn't be a uniform glass's."]}, "run_times": ["r²SCAN ground state and Kubo–Greenwood sums in our DFT code (99 atoms): 200 s on 16 vCPUs (AMD EPYC)."]}